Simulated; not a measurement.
{"formula": "C24H30Ho2O18P6", "space_group": "P-1", "property": "band gap", "method": {"name": "HSE06, without phonons or spin–orbit coupling", "program": "our DFT code", "known_error": "In our tests on crystals other than halides to which it gave 4 to 6 eV, HSE06 missed 14 measured band gaps by 0.4 eV on average, nearly always too narrow, and 28 edges of absorption by as much, either way."}, "notes": ["Real 4f levels can lie within the gap, and absorb light below it.", "Coordinates of k are in the reciprocal axes of the conventional cell.", "The remaining notes are on the crystal's structure and ground state.", "Ho is calculated as trivalent, with its 4f electrons held in the core, so their moment and levels are left out. Its PAW file is pslibrary's, regenerated with an added f projector that was set by agreement with VASP."], "values": {"band_gap_eV": 4.91, "gap_type": "indirect", "valence_top_at": "zone-boundary point k = (0.5, 0, 0)", "conduction_bottom_at": "zone-boundary point k = (0, 0.5, 0)", "least_direct_gap_eV": 5.01, "least_direct_gap_at": "Γ"}, "structure": {"cell": {"a": 8.88, "b": 9.276, "c": 12.012, "alpha": 67.93, "beta": 70.11, "gamma": 65.03}, "sites": [["Ho", "2i", 0.1601, 0.1994, 0.0061], ["H", "2i", 0.0364, 0.7506, 0.4955], ["H", "2i", 0.1015, 0.9355, 0.781], ["H", "2i", 0.0885, 0.8644, 0.6084], ["H", "2i", 0.1269, 0.3937, 0.316], ["H", "2i", 0.1696, 0.5385, 0.6972], ["H", "2i", 0.1821, 0.0794, 0.4355], ["H", "2i", 0.2465, 0.7406, 0.3051], ["H", "2i", 0.2926, 0.592, 0.2285], ["H", "2i", 0.3042, 0.2518, 0.6014], ["H", "2i", 0.3306, 0.8383, 0.9969], ["H", "2i", 0.3833, 0.4271, 0.7068], ["H", "2i", 0.3693, 0.956, 0.7034], ["H", "2i", 0.4153, 0.6584, 0.8953], ["H", "2i", 0.3983, 0.47, 0.4334], ["H", "2i", 0.42, 0.1842, 0.3158], ["C", "2i", 0.0195, 0.6405, 0.4979], ["C", "2i", 0.0718, 0.4407, 0.3966], ["C", "2i", 0.0929, 0.5831, 0.3932], ["C", "2i", 0.1899, 0.6753, 0.2804], ["C", "2i", 0.2214, 0.8369, 0.561], ["C", "2i", 0.2844, 0.5485, 0.704], ["C", "2i", 0.2736, 0.9585, 0.4646], ["C", "2i", 0.3387, 0.6806, 0.5989], ["C", "2i", 0.4379, 0.2268, 0.5567], ["C", "2i", 0.4442, 0.9289, 0.4051], ["C", "2i", 0.5008, 0.9381, 0.698], ["C", "2i", 0.5092, 0.6509, 0.5387], ["P", "2i", 0.056, 0.8292, 0.1767], ["P", "2i", 0.2397, 0.5809, 0.8518], ["P", "2i", 0.4871, 0.0647, 0.1548], ["O", "2i", 0.0171, 0.2557, 0.8662], ["O", "2i", 0.0891, 0.0547, 0.7444], ["O", "2i", 0.0993, 0.7474, 0.8596], ["O", "2i", 0.157, 0.9326, 0.0729], ["O", "2i", 0.1911, 0.4386, 0.9494], ["O", "2i", 0.3029, 0.1143, 0.1522], ["O", "2i", 0.3959, 0.0951, 0.8781], ["O", "2i", 0.4137, 0.5796, 0.8586], ["O", "2i", 0.4405, 0.7915, 0.9403]], "relaxed_in": "r²SCAN+rVV10", "starting_structure": "a measured one from the Crystallography Open Database"}, "ground_state": {"method": "r²SCAN+rVV10", "program": "our DFT code", "energy_above_hull_meV_per_atom": 85, "band_gap_eV": 4.14, "magnetic_order_without_4f_moments": "none"}, "run_times": {"this_property": ["Our DFT code, HSE06 single point with band energies (80 atoms, 8 k-points, bands at 5 k-points): 6.4 min on 32 vCPUs (AMD EPYC)."]}}